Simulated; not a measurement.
{"pair": "Ar–Mn", "atomic_numbers": [18, 25], "series": ["Short-range repulsion between Ar and another atom", "Short-range repulsion between Mn and another atom"], "about": "The energy of two neutral atoms as they're pushed together, over that of the separate atoms in the same method. It sets how an ion scatters and slows in plasma etching, sputtering and implantation. Each value is that of the lowest electronic state found with the nuclei at rest. A real collision can be too fast to stay in that state, and can eject electrons, and in a solid the neighbours change the last few eV.", "method": "All-electron calculations in PySCF, spin-unrestricted, with scalar relativity (spin-free X2C), Gaussian nuclei, density fitting and no spin–orbit coupling. The basis is Dyall's uncontracted all-electron triple-zeta one, to which we added even-tempered diffuse functions, and d and f functions in its gaps. It has no counterpoise correction. Of the functionals, r²SCAN is the main one, and only ωB97M-V has a term for dispersion.", "search": "At each distance r²SCAN searched the spins and the numbers of filled σ, π, δ and φ orbitals, in the like double-zeta basis, with real orbitals and the symmetry C2v. It moved one electron at a time, tried the neighbouring distances' configurations and orbitals, and tried opposite spins on the two atoms. The other methods ranked up to twelve of its configurations within 2 eV of its lowest, in that basis. Its own lowest few and each of theirs were then run in the triple-zeta basis, where each method gives its lowest. They all start from r²SCAN's orbitals, so they can miss a state that it puts higher or lacks, as where Hartree–Fock would part the two spins further, or slide into another of the same symmetry. No solution's stability was tested, so one may be a saddle point, and too high. For each free atom, up to eight within 2 eV were run in every method. A d-block atom was also run from every high-spin filling of its s and d orbitals, and of their hybrids. Under about 100 eV, Hartree–Fock then made a like search of its own for the pair, and gives the lower of its two results. MP2 and CCSD(T) weren't run on that search's states.", "correlated_methods": "CCSD(T) is unrestricted MP2 in the triple-zeta basis, plus the difference between CCSD(T) and MP2 in the double-zeta one, without its highest empty orbitals. For the pair it's the lowest over the configurations that are lowest in r²SCAN, ωB97M-V or MP2. A run with an amplitude over 0.6 has broken down, and isn't counted, for the pair or for an atom. CCSD(T) also needs the same Hartree–Fock determinant in both bases. So under 100 eV it isn't given where a jump in the difference between their MP2 correlation energies suggests otherwise, as at about 0.2% of points. MP2 and CCSD(T) correlate the outer 31 of the 43 electrons, and are given only at distances where a gap still lies between those and the rest. In MP2 tests of four heavy pairs that freeze shallow shells, that raised the repulsion by up to 4% at 20 to 110 eV, and by up to 16% at a few eV.", "formulas": "ZBL, Kr–C and Molière aren't calculations of this pair. They're the general screened Coulomb formulas that simulators of sputtering and implantation use, with the last two on Firsov's screening length, as in SDTrimSP's manual (Mutzke et al., report IPP 2019-02).", "numerical_checks": "A sample of 89 pairs was searched again, about twice as widely. Atoms with open d shells are the hardest to search, and there is one such atom in 39 of those pairs, and two in 14. Of the sample's 1845 distances, the second search was over 0.05 eV lower at 5 (at worst by 0.08 eV, for Mg–La at 2.2 Å, or 4% of its energy of 2.11 eV), and the first at 4 (at worst by 0.12 eV, for Br–Zr at 2 Å, or 7.1% of its energy of -1.67 eV). At 24 test geometries of 12 pairs, a much finer grid, exact integrals on the same density, and dropping fewer nearly dependent functions each moved r²SCAN's repulsion by at most 0.004 eV, and at most 0.7%.", "lab_check": "This sort of pair hasn't been checked against measurements, which we have only for pairs of noble gases. Pairs of noble gases missed our check against 26 curves of 14 pairs, which were fitted to the scattering of fast beams between 1954 and 1974, and mostly come from one review (Leonas, Sov. Phys. Usp. 15, 266 (1973)). At the middles of those curves, from 0.4 to 78 eV, r²SCAN's closest approach is off by a mean 5.4% (the mark was 5%, the signed mean is +3.7% and the worst 13%), CCSD(T)'s by 5.4% and the ZBL formula's by 9.7%. In its changes between pairs, of a mean 0.61 Å, r²SCAN is off by 21% (the mark was a third), with the right sign in 219 of the 222 over 0.1 Å.", "doubts": ["Some of these results are doubtful; see the notes after them."], "free_atoms_in_r²SCAN": {"Ar": {"spin": 0, "highest_filled_level_eV": -10.71}, "Mn": {"spin": 5, "highest_filled_level_eV": -4.55}}, "energies_eV": [{"distance_Å": 0.2, "r²SCAN": 8615.2, "LDA": 8596.1, "PBE0": 8611.8, "ωB97M-V": 8616.7, "Hartree–Fock": 8622.9, "MP2": 8616.8, "CCSD(T)": 8617.7, "ZBL": 8450.8, "Kr–C": 8600.0, "Molière": 8318.0}, {"distance_Å": 0.25, "r²SCAN": 5419.1, "LDA": 5404.0, "PBE0": 5416.7, "ωB97M-V": 5420.5, "Hartree–Fock": 5427.5, "MP2": 5421.8, "CCSD(T)": 5422.6, "ZBL": 5256.8, "Kr–C": 5420.8, "Molière": 5331.9}, {"distance_Å": 0.3, "r²SCAN": 3550.3, "LDA": 3537.9, "PBE0": 3548.9, "ωB97M-V": 3551.9, "Hartree–Fock": 3558.3, "MP2": 3552.1, "CCSD(T)": 3552.9, "ZBL": 3457.9, "Kr–C": 3614.3, "Molière": 3646.8}, {"distance_Å": 0.35, "r²SCAN": 2405.5, "LDA": 2394.1, "PBE0": 2404.4, "ωB97M-V": 2407.0, "Hartree–Fock": 2414.3, "MP2": 2406.6, "CCSD(T)": 2408.0, "ZBL": 2370.5, "Kr–C": 2507.1, "Molière": 2611.3}, {"distance_Å": 0.4, "r²SCAN": 1673.6, "LDA": 1663.4, "PBE0": 1672.7, "ωB97M-V": 1675.1, "Hartree–Fock": 1681.7, "MP2": 1674.3, "CCSD(T)": 1676.0, "ZBL": 1678.4, "Kr–C": 1791.7, "Molière": 1932.9}, {"distance_Å": 0.45, "r²SCAN": 1202.2, "LDA": 1193.3, "PBE0": 1201.4, "ωB97M-V": 1203.7, "Hartree–Fock": 1209.3, "MP2": 1202.8, "CCSD(T)": 1204.4, "ZBL": 1219.7, "Kr–C": 1311.1, "Molière": 1466.1}, {"distance_Å": 0.5, "r²SCAN": 891.8, "LDA": 884.1, "PBE0": 891.3, "ωB97M-V": 893.3, "Hartree–Fock": 898.5, "MP2": 892.4, "CCSD(T)": 893.9, "ZBL": 905.6, "Kr–C": 978.3, "Molière": 1132.6}, {"distance_Å": 0.6, "r²SCAN": 521.3, "LDA": 515.7, "PBE0": 521.4, "ωB97M-V": 522.7, "Hartree–Fock": 528.1, "MP2": 522.0, "CCSD(T)": 523.3, "ZBL": 525.4, "Kr–C": 570.9, "Molière": 702.8}, {"distance_Å": 0.7, "r²SCAN": 299.1, "LDA": 293.9, "PBE0": 299.3, "ωB97M-V": 300.5, "Hartree–Fock": 306.9, "MP2": 298.4, "CCSD(T)": 300.9, "ZBL": 321.0, "Kr–C": 350.2, "Molière": 451.9}, {"distance_Å": 0.8, "r²SCAN": 174.1, "LDA": 169.5, "PBE0": 174.5, "ωB97M-V": 175.4, "Hartree–Fock": 183.3, "MP2": 172.5, "CCSD(T)": 175.7, "ZBL": 203.8, "Kr–C": 223.1, "Molière": 297.5}, {"distance_Å": 0.9, "r²SCAN": 109.1, "LDA": 104.7, "PBE0": 109.6, "ωB97M-V": 110.3, "Hartree–Fock": 118.0, "MP2": 106.9, "CCSD(T)": 110.5, "ZBL": 133.3, "Kr–C": 146.5, "Molière": 199.3}, {"distance_Å": 1.0, "r²SCAN": 73.03, "LDA": 69.37, "PBE0": 73.56, "ωB97M-V": 74.29, "Hartree–Fock": 80.95, "MP2": 71.73, "CCSD(T)": 74.74, "ZBL": 89.27, "Kr–C": 98.41, "Molière": 135.2}, {"distance_Å": 1.1, "r²SCAN": 48.72, "LDA": 45.79, "PBE0": 49.29, "ωB97M-V": 49.97, "Hartree–Fock": 56.47, "MP2": 48.54, "CCSD(T)": 50.4, "ZBL": 61.01, "Kr–C": 67.34, "Molière": 92.69}, {"distance_Å": 1.2, "r²SCAN": 33.17, "LDA": 30.56, "PBE0": 33.77, "ωB97M-V": 34.37, "Hartree–Fock": 40.27, "MP2": 33.07, "CCSD(T)": 34.83, "ZBL": 42.42, "Kr–C": 46.76, "Molière": 64.08}, {"distance_Å": 1.3, "r²SCAN": 22.8, "LDA": 20.48, "PBE0": 23.4, "ωB97M-V": 23.89, "Hartree–Fock": 28.6, "MP2": 22.72, "CCSD(T)": 24.36, "ZBL": 29.96, "Kr–C": 32.84, "Molière": 44.62}, {"distance_Å": 1.4, "r²SCAN": 15.8, "LDA": 13.64, "PBE0": 16.3, "ωB97M-V": 16.66, "Hartree–Fock": 20.45, "MP2": 16.4, "CCSD(T)": 17.24, "ZBL": 21.46, "Kr–C": 23.28, "Molière": 31.25}, {"distance_Å": 1.5, "r²SCAN": 11.1, "LDA": 9.105, "PBE0": 11.46, "ωB97M-V": 11.78, "Hartree–Fock": 14.7, "MP2": 11.58, "CCSD(T)": 12.11, "ZBL": 15.57, "Kr–C": 16.63, "Molière": 22.0}, {"distance_Å": 1.6, "r²SCAN": 7.606, "LDA": 6.173, "PBE0": 7.925, "ωB97M-V": 8.275, "Hartree–Fock": 10.6, "MP2": 8.302, "CCSD(T)": 8.51, "ZBL": 11.43, "Kr–C": 11.95, "Molière": 15.55}, {"distance_Å": 1.8, "r²SCAN": 3.658, "LDA": 2.749, "PBE0": 3.958, "ωB97M-V": 4.181, "Hartree–Fock": 5.596, "MP2": 4.406, "CCSD(T)": 4.356, "ZBL": 6.372, "Kr–C": 6.264, "Molière": 7.866}, {"distance_Å": 2.0, "r²SCAN": 1.896, "LDA": 1.242, "PBE0": 2.152, "ωB97M-V": 2.29, "Hartree–Fock": 3.139, "MP2": 2.434, "CCSD(T)": 2.382, "ZBL": 3.688, "Kr–C": 3.334, "Molière": 4.028}, {"distance_Å": 2.2, "r²SCAN": 1.08, "LDA": 0.605, "PBE0": 1.278, "ωB97M-V": 1.362, "Hartree–Fock": 1.906, "MP2": 1.426, "CCSD(T)": 1.403, "ZBL": 2.204, "Kr–C": 1.794, "Molière": 2.083}, {"distance_Å": 2.4, "r²SCAN": 0.667, "LDA": 0.314, "PBE0": 0.802, "ωB97M-V": 0.852, "Hartree–Fock": 1.236, "MP2": 0.872, "CCSD(T)": 0.874, "ZBL": 1.352, "Kr–C": 0.975, "Molière": 1.086}, {"distance_Å": 2.6, "r²SCAN": 0.432, "LDA": 0.162, "PBE0": 0.511, "ωB97M-V": 0.535, "Hartree–Fock": 0.832, "MP2": 0.54, "CCSD(T)": 0.557, "ZBL": 0.847, "Kr–C": 0.533, "Molière": 0.57}, {"distance_Å": 2.8, "r²SCAN": 0.283, "LDA": 0.071, "PBE0": 0.322, "ωB97M-V": 0.327, "Hartree–Fock": 0.567, "MP2": 0.33, "CCSD(T)": 0.354, "ZBL": 0.539, "Kr–C": 0.294, "Molière": 0.301}, {"distance_Å": 3.0, "r²SCAN": 0.184, "LDA": 0.016, "PBE0": 0.197, "ωB97M-V": 0.19, "Hartree–Fock": 0.386, "MP2": 0.194, "CCSD(T)": 0.22, "ZBL": 0.348, "Kr–C": 0.162, "Molière": 0.16}, {"distance_Å": 3.25, "r²SCAN": 0.103, "LDA": -0.023, "PBE0": 0.101, "ωB97M-V": 0.087, "Hartree–Fock": 0.236, "MP2": 0.091, "CCSD(T)": 0.115, "ZBL": 0.204, "Kr–C": 0.078, "Molière": 0.073}, {"distance_Å": 3.5, "r²SCAN": 0.052, "LDA": -0.039, "PBE0": 0.047, "ωB97M-V": 0.032, "Hartree–Fock": 0.142, "MP2": 0.034, "CCSD(T)": 0.056, "ZBL": 0.121, "Kr–C": 0.038, "Molière": 0.033}], "closest_approach": {"about": "The turning point of a head-on collision with that energy in the centre-of-mass frame, by interpolating each method's energies.", "values": [{"energy_eV": 1, "distance_Å": {"r²SCAN": 2.23, "LDA": 2.058, "PBE0": 2.304, "ωB97M-V": 2.331, "Hartree–Fock": 2.506, "MP2": 2.343, "CCSD(T)": 2.342, "ZBL": 2.528, "Kr–C": 2.392, "Molière": 2.426}, "formulas'_errors_in_%_of_r²SCAN's_distance": {"ZBL": 13.4, "Kr–C": 7.2, "Molière": 8.8}, "of_the_methods_but_Hartree–Fock": {"spread_in_%_of_r²SCAN's_distance": 12.8, "against_ZBL": "all stop the atoms closer together"}}, {"energy_eV": 3, "distance_Å": {"r²SCAN": 1.858, "LDA": 1.778, "PBE0": 1.888, "ωB97M-V": 1.907, "Hartree–Fock": 2.017, "MP2": 1.927, "CCSD(T)": 1.921, "ZBL": 2.079, "Kr–C": 2.034, "Molière": 2.089}, "formulas'_errors_in_%_of_r²SCAN's_distance": {"ZBL": 11.9, "Kr–C": 9.5, "Molière": 12.4}, "of_the_methods_but_Hartree–Fock": {"spread_in_%_of_r²SCAN's_distance": 8.0, "against_ZBL": "all stop the atoms closer together"}}, {"energy_eV": 10, "distance_Å": {"r²SCAN": 1.528, "LDA": 1.477, "PBE0": 1.537, "ωB97M-V": 1.546, "Hartree–Fock": 1.618, "MP2": 1.544, "CCSD(T)": 1.554, "ZBL": 1.645, "Kr–C": 1.655, "Molière": 1.729}, "formulas'_errors_in_%_of_r²SCAN's_distance": {"ZBL": 7.6, "Kr–C": 8.3, "Molière": 13.2}, "of_the_methods_but_Hartree–Fock": {"spread_in_%_of_r²SCAN's_distance": 5.1, "against_ZBL": "all stop the atoms closer together"}}, {"energy_eV": 30, "distance_Å": {"r²SCAN": 1.227, "LDA": 1.205, "PBE0": 1.232, "ωB97M-V": 1.237, "Hartree–Fock": 1.286, "MP2": 1.225, "CCSD(T)": 1.241, "ZBL": 1.3, "Kr–C": 1.326, "Molière": 1.412}, "formulas'_errors_in_%_of_r²SCAN's_distance": {"ZBL": 6.0, "Kr–C": 8.1, "Molière": 15.1}, "of_the_methods_but_Hartree–Fock": {"spread_in_%_of_r²SCAN's_distance": 3.0, "against_ZBL": "all stop the atoms closer together"}}, {"energy_eV": 100, "distance_Å": {"r²SCAN": 0.921, "LDA": 0.911, "PBE0": 0.922, "ωB97M-V": 0.924, "Hartree–Fock": 0.943, "MP2": 0.916, "CCSD(T)": 0.924, "ZBL": 0.971, "Kr–C": 0.996, "Molière": 1.08}, "formulas'_errors_in_%_of_r²SCAN's_distance": {"ZBL": 5.5, "Kr–C": 8.2, "Molière": 17.3}, "of_the_methods_but_Hartree–Fock": {"spread_in_%_of_r²SCAN's_distance": 1.5, "against_ZBL": "all stop the atoms closer together"}}, {"energy_eV": 300, "distance_Å": {"r²SCAN": 0.699, "LDA": 0.696, "PBE0": 0.7, "ωB97M-V": 0.7, "Hartree–Fock": 0.704, "MP2": 0.699, "CCSD(T)": 0.701, "ZBL": 0.714, "Kr–C": 0.733, "Molière": 0.798}, "formulas'_errors_in_%_of_r²SCAN's_distance": {"ZBL": 2.1, "Kr–C": 4.9, "Molière": 14.1}, "of_the_methods_but_Hartree–Fock": {"spread_in_%_of_r²SCAN's_distance": 0.6, "against_ZBL": "all stop the atoms closer together"}}, {"energy_eV": 1000, "distance_Å": {"r²SCAN": 0.4804, "LDA": 0.479, "PBE0": 0.4802, "ωB97M-V": 0.4806, "Hartree–Fock": 0.4815, "MP2": 0.4805, "CCSD(T)": 0.4807, "ZBL": 0.483, "Kr–C": 0.4961, "Molière": 0.525}, "formulas'_errors_in_%_of_r²SCAN's_distance": {"ZBL": 0.5, "Kr–C": 3.3, "Molière": 9.3}, "of_the_methods_but_Hartree–Fock": {"spread_in_%_of_r²SCAN's_distance": 0.4, "against_ZBL": "all stop the atoms closer together"}}, {"energy_eV": 3000, "distance_Å": {"r²SCAN": 0.3212, "LDA": 0.3207, "PBE0": 0.3211, "ωB97M-V": 0.3212, "Hartree–Fock": 0.3215, "MP2": 0.3212, "CCSD(T)": 0.3213, "ZBL": 0.3182, "Kr–C": 0.3249, "Molière": 0.3285}, "formulas'_errors_in_%_of_r²SCAN's_distance": {"ZBL": -0.9, "Kr–C": 1.2, "Molière": 2.3}, "of_the_methods_but_Hartree–Fock": {"spread_in_%_of_r²SCAN's_distance": 0.2, "against_ZBL": "all stop the atoms farther apart"}}]}, "momentum_transfer_cross_section": {"about": "The classical scattering integral of 1 − cos θ over the impact area, at that energy in the centre-of-mass frame, by our own quadrature. A calculated curve counts only where it's positive, so the pair's attraction is left out. The nuclear stopping is the energy that the moving atom loses to one at rest, integrated over the impact area, and so is that area times half its loss in a head-on collision. It's for the elements' mean masses, and leaves out electronic stopping.", "values": [{"energy_eV": 100, "area_Å²": {"r²SCAN": 3.21, "LDA": 3.13, "PBE0": 3.22, "ωB97M-V": 3.24, "Hartree–Fock": 3.42, "MP2": 3.18, "CCSD(T)": 3.25, "ZBL": 3.56, "Kr–C": 3.74, "Molière": 4.35}, "formulas'_errors_in_%_of_r²SCAN's_area": {"ZBL": 10.8, "Kr–C": 16.6, "Molière": 35.4}, "nuclear_stopping": {"Ar on Mn": {"energy_in_the_laboratory_eV": 173, "eV_Å²": {"r²SCAN": 270.0, "ZBL": 300.0}}, "Mn on Ar": {"energy_in_the_laboratory_eV": 238, "eV_Å²": {"r²SCAN": 372.0, "ZBL": 412.0}}}}, {"energy_eV": 300, "area_Å²": {"r²SCAN": 1.84, "LDA": 1.82, "PBE0": 1.85, "ωB97M-V": 1.85, "Hartree–Fock": 1.89, "MP2": 1.83, "CCSD(T)": 1.85, "ZBL": 1.99, "Kr–C": 2.1, "Molière": 2.5}, "formulas'_errors_in_%_of_r²SCAN's_area": {"ZBL": 8.2, "Kr–C": 14.1, "Molière": 35.4}, "nuclear_stopping": {"Ar on Mn": {"energy_in_the_laboratory_eV": 518, "eV_Å²": {"r²SCAN": 466.0, "ZBL": 504.0}}, "Mn on Ar": {"energy_in_the_laboratory_eV": 713, "eV_Å²": {"r²SCAN": 641.0, "ZBL": 693.0}}}}, {"energy_eV": 1000, "area_Å²": {"r²SCAN": 0.946, "LDA": 0.94, "PBE0": 0.945, "ωB97M-V": 0.947, "Hartree–Fock": 0.951, "MP2": 0.946, "CCSD(T)": 0.947, "ZBL": 0.957, "Kr–C": 1.01, "Molière": 1.17}, "formulas'_errors_in_%_of_r²SCAN's_area": {"ZBL": 1.2, "Kr–C": 6.9, "Molière": 23.7}, "nuclear_stopping": {"Ar on Mn": {"energy_in_the_laboratory_eV": 1727, "eV_Å²": {"r²SCAN": 796.0, "ZBL": 806.0}}, "Mn on Ar": {"energy_in_the_laboratory_eV": 2375, "eV_Å²": {"r²SCAN": 1100.0, "ZBL": 1110.0}}}}, {"energy_eV": 3000, "area_Å²": {"r²SCAN": 0.442, "LDA": 0.44, "PBE0": 0.441, "ωB97M-V": 0.442, "Hartree–Fock": 0.443, "MP2": 0.442, "CCSD(T)": 0.442, "ZBL": 0.44, "Kr–C": 0.462, "Molière": 0.496}, "formulas'_errors_in_%_of_r²SCAN's_area": {"ZBL": -0.4, "Kr–C": 4.6, "Molière": 12.3}, "nuclear_stopping": {"Ar on Mn": {"energy_in_the_laboratory_eV": 5181, "eV_Å²": {"r²SCAN": 1120.0, "ZBL": 1110.0}}, "Mn on Ar": {"energy_in_the_laboratory_eV": 7126, "eV_Å²": {"r²SCAN": 1530.0, "ZBL": 1530.0}}}}]}, "electronic_states": {"about": "In r²SCAN. The screening is the energy as a share of the bare nuclei's repulsion. The spin is the excess of electrons with one spin over those with the other, or 2S. Where S² is well over S(S + 1), the determinant mixes several spin states, and its spin needn't be the true ground state's. Other methods' spins are given where their lowest configuration's differs. A dipole is positive if the second atom's end is. The next configuration's energy is over the lowest's, and is given only where one that was run lies within 1 eV. It has to differ in its numbers of σ, π, δ or φ electrons, or of doubly filled orbitals.", "values": [{"distance_Å": 0.2, "screening": 0.266, "electrons": "19 σ, 20 π, 4 δ", "spin": 1, "S²": 0.75, "highest_filled_level_eV": -4.03, "dipole_D": -1.4, "starts_tried": 7}, {"distance_Å": 0.25, "screening": 0.209, "electrons": "20 σ, 19 π, 4 δ", "spin": 1, "S²": 0.77, "highest_filled_level_eV": -4.88, "dipole_D": -4.15, "starts_tried": 9}, {"distance_Å": 0.3, "screening": 0.164, "electrons": "20 σ, 19 π, 4 δ", "spin": 1, "S²": 0.77, "highest_filled_level_eV": -4.02, "dipole_D": -4.68, "starts_tried": 11}, {"distance_Å": 0.35, "screening": 0.13, "electrons": "19 σ, 20 π, 4 δ", "spin": 1, "S²": 0.95, "highest_filled_level_eV": -3.5, "dipole_D": -3.19, "next_configuration_eV": 0.04, "starts_tried": 12}, {"distance_Å": 0.4, "screening": 0.103, "electrons": "19 σ, 20 π, 4 δ", "spin": 1, "S²": 0.75, "highest_filled_level_eV": -3.82, "dipole_D": -0.97, "starts_tried": 7}, {"distance_Å": 0.45, "screening": 0.0835, "electrons": "19 σ, 20 π, 4 δ", "spin": 1, "S²": 0.75, "highest_filled_level_eV": -3.85, "dipole_D": -0.49, "starts_tried": 7}, {"distance_Å": 0.5, "screening": 0.0688, "electrons": "19 σ, 20 π, 4 δ", "spin": 1, "S²": 0.75, "highest_filled_level_eV": -3.93, "dipole_D": -0.31, "starts_tried": 7}, {"distance_Å": 0.6, "screening": 0.0483, "electrons": "19 σ, 20 π, 4 δ", "spin": 1, "S²": 0.75, "highest_filled_level_eV": -4.6, "dipole_D": 1.85, "starts_tried": 6}, {"distance_Å": 0.7, "screening": 0.0323, "electrons": "20 σ, 19 π, 4 δ", "spin": 1, "S²": 0.75, "highest_filled_level_eV": -5.57, "dipole_D": 3.17, "next_configuration_eV": 0.44, "starts_tried": 7}, {"distance_Å": 0.8, "screening": 0.0215, "electrons": "20 σ, 19 π, 4 δ", "spin": 1, "S²": 0.75, "highest_filled_level_eV": -5.0, "dipole_D": 2.45, "starts_tried": 13}, {"distance_Å": 0.9, "screening": 0.0151, "electrons": "20 σ, 19 π, 4 δ", "spin": 1, "S²": 0.76, "highest_filled_level_eV": -4.58, "dipole_D": 1.73, "next_configuration_eV": 0.85, "starts_tried": 17}, {"distance_Å": 1.0, "screening": 0.0113, "electrons": "22 σ, 18 π, 3 δ", "spin": 3, "S²": 3.76, "highest_filled_level_eV": -4.58, "dipole_D": 0.61, "next_configuration_eV": 0.06, "starts_tried": 29}, {"distance_Å": 1.1, "screening": 0.00827, "electrons": "22 σ, 18 π, 3 δ", "spin": 3, "S²": 3.76, "highest_filled_level_eV": -4.59, "dipole_D": 1.31, "next_configuration_eV": 0.94, "starts_tried": 19}, {"distance_Å": 1.2, "screening": 0.00614, "electrons": "22 σ, 18 π, 3 δ", "spin": 3, "S²": 3.76, "highest_filled_level_eV": -3.74, "dipole_D": 1.33, "spin_in_other_methods": {"Hartree–Fock": 5}, "next_configuration_eV": 0.55, "starts_tried": 23}, {"distance_Å": 1.3, "screening": 0.00457, "electrons": "22 σ, 18 π, 3 δ", "spin": 3, "S²": 3.76, "highest_filled_level_eV": -3.17, "dipole_D": 1.11, "spin_in_other_methods": {"Hartree–Fock": 5}, "next_configuration_eV": 0.3, "starts_tried": 20}, {"distance_Å": 1.4, "screening": 0.00341, "electrons": "22 σ, 18 π, 3 δ", "spin": 3, "S²": 3.76, "highest_filled_level_eV": -2.77, "dipole_D": 0.78, "spin_in_other_methods": {"Hartree–Fock": 5}, "next_configuration_eV": 0.16, "starts_tried": 26}, {"distance_Å": 1.5, "screening": 0.00257, "electrons": "22 σ, 18 π, 3 δ", "spin": 3, "S²": 3.77, "highest_filled_level_eV": -2.49, "dipole_D": 0.4, "spin_in_other_methods": {"PBE0": 5, "Hartree–Fock": 5, "MP2": 5, "CCSD(T)": 5}, "next_configuration_eV": 0.03, "starts_tried": 20}, {"distance_Å": 1.6, "screening": 0.00188, "electrons": "23 σ, 18 π, 2 δ", "spin": 5, "S²": 8.78, "highest_filled_level_eV": -3.49, "dipole_D": -3.46, "spin_in_other_methods": {"LDA": 3}, "next_configuration_eV": 0.4, "starts_tried": 16}, {"distance_Å": 1.8, "screening": 0.00102, "electrons": "23 σ, 18 π, 2 δ", "spin": 5, "S²": 8.79, "highest_filled_level_eV": -3.85, "dipole_D": -3.53, "next_configuration_eV": 0.89, "starts_tried": 16}, {"distance_Å": 2.0, "screening": 0.000585, "electrons": "23 σ, 18 π, 2 δ", "spin": 5, "S²": 8.8, "highest_filled_level_eV": -3.76, "dipole_D": -3.42, "next_configuration_eV": 0.89, "starts_tried": 16}, {"distance_Å": 2.2, "screening": 0.000367, "electrons": "23 σ, 18 π, 2 δ", "spin": 5, "S²": 8.8, "highest_filled_level_eV": -3.72, "dipole_D": -3.14, "next_configuration_eV": 0.95, "starts_tried": 16}, {"distance_Å": 2.4, "screening": 0.000247, "electrons": "23 σ, 18 π, 2 δ", "spin": 5, "S²": 8.79, "highest_filled_level_eV": -3.81, "dipole_D": -2.73, "starts_tried": 20}, {"distance_Å": 2.6, "screening": 0.000173, "electrons": "23 σ, 18 π, 2 δ", "spin": 5, "S²": 8.79, "highest_filled_level_eV": -3.95, "dipole_D": -2.26, "starts_tried": 20}, {"distance_Å": 2.8, "screening": 0.000122, "electrons": "23 σ, 18 π, 2 δ", "spin": 5, "S²": 8.78, "highest_filled_level_eV": -4.09, "dipole_D": -1.78, "starts_tried": 20}, {"distance_Å": 3.0, "screening": 8.52e-05, "electrons": "23 σ, 18 π, 2 δ", "spin": 5, "S²": 8.78, "highest_filled_level_eV": -4.22, "dipole_D": -1.35, "starts_tried": 20}, {"distance_Å": 3.25, "screening": 5.14e-05, "electrons": "23 σ, 18 π, 2 δ", "spin": 5, "S²": 8.78, "highest_filled_level_eV": -4.35, "dipole_D": -0.89, "starts_tried": 20}, {"distance_Å": 3.5, "screening": 2.8e-05, "electrons": "23 σ, 18 π, 2 δ", "spin": 5, "S²": 8.78, "highest_filled_level_eV": -4.44, "dipole_D": -0.55, "starts_tried": 20}]}, "convergence_with_the_basis": [{"distance_Å": 0.3, "r²SCAN_eV": {"double_zeta": 3587.7, "triple_zeta": 3550.3, "quadruple_zeta": 3548.1}, "triple_over_quadruple_in_%": 0.1}, {"distance_Å": 0.7, "r²SCAN_eV": {"double_zeta": 304.3, "triple_zeta": 299.1, "quadruple_zeta": 298.6}, "triple_over_quadruple_in_%": 0.1}, {"distance_Å": 1.2, "r²SCAN_eV": {"double_zeta": 34.33, "triple_zeta": 33.17, "quadruple_zeta": 33.09}, "triple_over_quadruple_in_%": 0.3}, {"distance_Å": 1.8, "r²SCAN_eV": {"double_zeta": 3.756, "triple_zeta": 3.658, "quadruple_zeta": 3.64}, "triple_over_quadruple_in_%": 0.5}], "against_VASP": {"about": "How close VASP's PAW files can come. These are other runs than those above: r²SCAN without spin and with Fermi smearing of 0.3 eV, for the pair and its atoms, so that both codes treat spin and occupations alike. The values are free energies. VASP had its PBE-made files, a cubic box of 11 Å and the stated cutoff. Its error is against PySCF with all electrons, and includes those of its frozen cores, its overlapping spheres, its cutoff and its box, and that of PySCF's basis. The box's reached 3.5% in tests with Cs, at 3 eV. VASP's error is given as a percentage only where the all-electron repulsion is over 3 eV. A null is a run that didn't converge or finish, as VASP's may not where its spheres overlap far.", "values": [{"distance_Å": 0.8, "all_electrons_eV": 169.1, "VASP_eV": {"Ar and Mn at 400 eV": 88.22, "Ar and Mn_pv at 400 eV": 135.0, "Ar_GW and Mn_sv_GW at 900 eV": 166.9}, "error_in_%": {"Ar and Mn at 400 eV": -47.8, "Ar and Mn_pv at 400 eV": -20.2, "Ar_GW and Mn_sv_GW at 900 eV": -1.3}}, {"distance_Å": 0.9, "all_electrons_eV": 104.1, "VASP_eV": {"Ar and Mn at 400 eV": 67.35, "Ar and Mn_pv at 400 eV": 95.19, "Ar_GW and Mn_sv_GW at 900 eV": 102.8}, "error_in_%": {"Ar and Mn at 400 eV": -35.3, "Ar and Mn_pv at 400 eV": -8.5, "Ar_GW and Mn_sv_GW at 900 eV": -1.2}}, {"distance_Å": 1.0, "all_electrons_eV": 68.44, "VASP_eV": {"Ar and Mn at 400 eV": 53.99, "Ar and Mn_pv at 400 eV": 69.65, "Ar_GW and Mn_sv_GW at 900 eV": 67.43}, "error_in_%": {"Ar and Mn at 400 eV": -21.1, "Ar and Mn_pv at 400 eV": 1.8, "Ar_GW and Mn_sv_GW at 900 eV": -1.5}}, {"distance_Å": 1.1, "all_electrons_eV": 44.65, "VASP_eV": {"Ar and Mn at 400 eV": 41.41, "Ar and Mn_pv at 400 eV": 48.74, "Ar_GW and Mn_sv_GW at 900 eV": 45.17}, "error_in_%": {"Ar and Mn at 400 eV": -7.2, "Ar and Mn_pv at 400 eV": 9.2, "Ar_GW and Mn_sv_GW at 900 eV": 1.2}}, {"distance_Å": 1.2, "all_electrons_eV": 29.26, "VASP_eV": {"Ar and Mn at 400 eV": 29.63, "Ar and Mn_pv at 400 eV": 32.56, "Ar_GW and Mn_sv_GW at 900 eV": 30.22}, "error_in_%": {"Ar and Mn at 400 eV": 1.3, "Ar and Mn_pv at 400 eV": 11.3, "Ar_GW and Mn_sv_GW at 900 eV": 3.3}}, {"distance_Å": 1.3, "all_electrons_eV": 19.05, "VASP_eV": {"Ar and Mn at 400 eV": 20.14, "Ar and Mn_pv at 400 eV": 20.94, "Ar_GW and Mn_sv_GW at 900 eV": 19.82}, "error_in_%": {"Ar and Mn at 400 eV": 5.7, "Ar and Mn_pv at 400 eV": 9.9, "Ar_GW and Mn_sv_GW at 900 eV": 4.0}}, {"distance_Å": 1.4, "all_electrons_eV": 12.21, "VASP_eV": {"Ar and Mn at 400 eV": 13.16, "Ar and Mn_pv at 400 eV": 13.11, "Ar_GW and Mn_sv_GW at 900 eV": 12.64}, "error_in_%": {"Ar and Mn at 400 eV": 7.8, "Ar and Mn_pv at 400 eV": 7.3, "Ar_GW and Mn_sv_GW at 900 eV": 3.6}}, {"distance_Å": 1.5, "all_electrons_eV": 7.665, "VASP_eV": {"Ar and Mn at 400 eV": 8.329, "Ar and Mn_pv at 400 eV": 8.082, "Ar_GW and Mn_sv_GW at 900 eV": 7.854}, "error_in_%": {"Ar and Mn at 400 eV": 8.7, "Ar and Mn_pv at 400 eV": 5.4, "Ar_GW and Mn_sv_GW at 900 eV": 2.5}}, {"distance_Å": 1.6, "all_electrons_eV": 4.7, "VASP_eV": {"Ar and Mn at 400 eV": 5.117, "Ar and Mn_pv at 400 eV": 4.922, "Ar_GW and Mn_sv_GW at 900 eV": 4.763}, "error_in_%": {"Ar and Mn at 400 eV": 8.9, "Ar and Mn_pv at 400 eV": 4.7, "Ar_GW and Mn_sv_GW at 900 eV": 1.4}}, {"distance_Å": 1.8, "all_electrons_eV": 1.622, "VASP_eV": {"Ar and Mn at 400 eV": 1.752, "Ar and Mn_pv at 400 eV": 1.711, "Ar_GW and Mn_sv_GW at 900 eV": 1.623}}, {"distance_Å": 2.0, "all_electrons_eV": 0.487, "VASP_eV": {"Ar and Mn at 400 eV": 0.52, "Ar and Mn_pv at 400 eV": 0.527, "Ar_GW and Mn_sv_GW at 900 eV": 0.482}}]}, "notes_on_the_results": {"doubts": ["At 0.2 Å a coupled-cluster amplitude is over 0.25, so one determinant describes the pair poorly, and MP2 and CCSD(T) are less sure there."]}, "run_times": ["a free atom's levels in PySCF, in r²SCAN and then Hartree–Fock, to choose its frozen core, 2 runs (1 atoms): 3 to 7 s each on 16 vCPUs (AMD EPYC).", "all-electron runs of a free atom in PySCF: a search of its configurations in r²SCAN, and then LDA, PBE0, ωB97M-V, Hartree–Fock, MP2 and CCSD(T), 2 runs (1 atoms): 12 to 37 s each on 16 vCPUs (AMD EPYC).", "all-electron runs of the pair at each distance in PySCF: a search of its configurations in r²SCAN, and then LDA, PBE0, ωB97M-V, Hartree–Fock, MP2 and CCSD(T) (2 atoms): 2,737 s on 16 vCPUs (AMD EPYC).", "a search of the pair's configurations, in all-electron Hartree–Fock in PySCF (2 atoms): 327 s on 16 vCPUs (AMD EPYC).", "all-electron runs of a free atom in PySCF, from each high-spin filling of its s and d orbitals: r²SCAN, LDA, PBE0, ωB97M-V, Hartree–Fock, MP2 and CCSD(T) (1 atoms): 79 s on 16 vCPUs (Intel Xeon).", "all-electron r²SCAN single points without spin in PySCF, of the pair and its atoms (2 atoms): 81 s on 16 vCPUs (AMD EPYC)."]}